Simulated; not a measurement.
{"formula": "Ag2Cr3TaS8", "space_group": "Pmna", "property": "Bader charges", "method": {"name": "r²SCAN, with Bader's analysis of the density", "program": "our DFT code", "known_error": "In our tests on over 100 crystals, our DFT code's and VASP's mean charges of an element differed by 0.01 e in the median, and by about 0.3 e at most, in perchlorates, where our DFT code's match a calculation with all the electrons."}, "notes": ["Sites are numbered by element in the order of the structure's list, and are given only where an element's atoms differ by 0.05 e or more.", "A Bader charge is not an oxidation state: in a salt it's usually smaller, and in an alloy it also counts how the atoms share the space.", "Our own script averages the atoms' charges, and gives any maximum of the density on a bond between two like atoms of a non-metal or metalloid to those atoms.", "The values leave out spin–orbit coupling.", "The remaining notes are on the crystal's structure and ground state.", "r²SCAN can choose the wrong magnetic order, or give one to a crystal that really has none."], "caution": "The crystal's structure or ground state is in some doubt; see the notes after the results.", "values": {"mean_charges_e": {"Ag": 0.48, "Cr": 1.41, "Ta": 2.25, "S": -0.93}, "charges_of_unlike_sites_e": {"S1": -0.89, "S2": -0.96, "S3": -0.94}, "mean_basin_volumes_Å3": {"Ag": 20.8, "Cr": 10.0, "Ta": 12.0, "S": 23.3}}, "structure": {"cell": {"a": 7.307, "b": 7.203, "c": 10.254}, "sites": [["Ag", "4h", 0, 0.2312, 0.373], ["Cr", "2a", 0, 0, 0], ["Cr", "4g", 0.25, 0.7431, 0.25], ["Ta", "2d", 0, 0.5, 0], ["S", "4h", 0, 0.0405, 0.7662], ["S", "4h", 0, 0.4838, 0.7615], ["S", "8i", 0.2269, 0.2488, 0.9874]], "relaxed_in": "r²SCAN", "starting_structure": "a calculated one from the Materials Project"}, "ground_state": {"method": "r²SCAN", "program": "our DFT code", "energy_above_hull_meV_per_atom": 0, "magnetic_order": "antiferromagnetic"}, "notes_on_the_results": {"notes": ["The remaining notes are on the crystal's structure and ground state.", "The crystal's relaxation began in space group P222_1 with 28 atoms in the primitive cell, and ended within 0.03 Å of the higher symmetry of space group Pmna.", "Without a U, the gap in r²SCAN of a compound with moments on an open d shell can be several times too narrow."]}, "run_times": {"this_property": ["Our DFT code, r²SCAN single point with Bader charges (56 atoms, 36 k-points, spin-polarised): 3.4 min on 16 vCPUs (AMD EPYC)."]}}